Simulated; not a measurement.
{"step": "Si• + H₂ → Si–H + H", "site": "a dangling bond on Si, backed by two Si and one Ge (a model of the Pb1 centre)", "place": "1.0 Å into the Si₀.₅Ge₀.₅ from interface 1, strained Si₀.₅Ge₀.₅(001) under SiO₂", "stack": "SiO₂ on strained Si₀.₅Ge₀.₅(001)", "series": ["a molecule that passivates one dangling bond and frees an H atom (at H109, a dangling bond on Si, backed by two Si and one Ge (a model of the Pb1 centre)) in a stack of SiO₂ on strained Si₀.₅Ge₀.₅(001), by the molecule", "the step X• + H₂ → X–H + H (X is the site's own atom), at the dangling bonds in a stack of SiO₂ on strained Si₀.₅Ge₀.₅(001)", "X• + H₂ → X–H + H (X is the site's own atom), at the dangling bond that H109 leaves in a stack of SiO₂ on Si(001) (model 3), and in stacks of the same bonding, by the channel's share of Ge"], "model": "The clean cell has 208 atoms and is 10.9 × 10.9 Å in the plane. It repeats 18 Å of Si₀.₅Ge₀.₅ and 12 Å of amorphous SiO₂, with no vacuum. In the plane the Si₀.₅Ge₀.₅ has r²SCAN's lattice constant of Si (a = 5.444 Å). The alloy is ordered, but its atoms that bond to the film's anions are all Si, and so are those that bear H. Its band edges are those of a 16-atom cell, which in r²SCAN lay within 0.06 eV (about 10% of the gap) of the mean of six random 64-atom ones. The film is one small, fully bonded network of about 2.2 g/cm³, which stands in for the glass. The channel's atoms with one, two and three bonds to O number 2, 5 and 2 at interface 1, and 2, 5 and 0 at interface 2. The cell has the bonds of a model of SiO₂ on Si(001). That is one of 48 networks that were annealed by switching bonds under a model of springs, with six H atoms on chosen sorts of site. The learned potential PET-MAD relaxed the lowest, and r²SCAN chose among eight for a low energy, a clean gap, a small field in the channel and a usual density. The cell was aged until 47 anneals and pushes with PET-MAD proposed nothing that r²SCAN put 0.01 eV lower. r²SCAN then relaxed its atoms and its period. A real interface has many local structures, and this is only one. The disorder of so small a cell leaves a built-in field of about 0.5 V/nm in the film, in HSE06, which shifts its levels with depth.", "method": "Plane-wave PAW DFT in our DFT code, with waves that fade out about a cutoff of 510 eV and end at 561, the one k-point (¼, ¼, ¼) and 0.01 eV of Gaussian smearing. A model of springs sketched routes for this step, with its possible partners and the sides from which they meet. A learned potential followed those, and proposed 3 routes. The meta-GGA r²SCAN took a single point at each one's top, and relaxed the ends of each, with all atoms free in a fixed lattice. It ran a climbing-image nudged elastic band of five inner images on 1 of them. The screened hybrid HSE06 then relaxed that route's ends and band again. The values in the double range-separated hybrid HISS and the long-range corrected hybrid LC-ωPBE are single points on HSE06's structures. The values in r²SCAN+rVV10 and the GGA RPBE are single points on r²SCAN's structures. The periodic images of each stage's fitted dipole are removed by this study's own model of layered dielectrics. Every functional's start, top and end were solved with a search for lower electronic states. This is one step at one site of one model, and another mechanism can be lower. The energies have no vibrations, tunnelling or temperature.", "known_errors": "Against 10 measured activation energies of H₂'s reaction with dangling bonds and of the H's loss, with zero-point terms, HSE06 was 0.35 eV off on average (16% of their size). That missed our marks, but beat predicting no change between like cases. The others' mean misses were: HISS 0.36 eV (17%), r²SCAN 0.39 eV (18%). At the Si and Ge of a channel, its barriers counted from H₂ in the gas were on average 0.33 eV too low (21%), and its energies to free an H atom 0.48 eV too high (18%). Some of the measured barriers count from H₂ dissolved in the oxide, which could move that first error by 0.1 eV (6%) either way. Those are all in Si, SiGe, SiC or SiO₂, and no other material's, passivant's or step's energy was checked. In 162 cases drawn at random, a wider search from another seed found a top over 0.1 eV lower in r²SCAN for 11, by up to 1.05 eV (65% of its barrier). In 124 cases, VASP's r²SCAN barrier on the same structures differed by 0.01 eV on average (0.9%). A site alone was relaxed once from the clean stack's structure, with no search for lower forms. ", "conventions": "The reaction energy is the end's less the start's. Each is this route's own local minimum, with the reactants or the products side by side, and their lowest form can lie well under it. Atoms keep their numbers in the clean stack, but for added ones and the site's own H, which follow those, and z runs across the layers. Each near atom is given in one periodic image, so a bond may cross the cell's edge. An IAO charge is an atom's charge in our DFT code's intrinsic atomic orbitals.", "bonds_in_HSE06": {"broken": ["H209–H210"], "formed": ["Si102–H209"]}, "barrier_eV": {"HSE06": 1.22, "HISS": 1.2, "LC-ωPBE": 1.19, "r²SCAN": 1.23, "r²SCAN+rVV10": 1.22, "RPBE": 1.33}, "reverse_barrier_eV": {"HSE06": 0.15, "HISS": 0.17, "LC-ωPBE": 0.2, "r²SCAN": 0.08, "r²SCAN+rVV10": 0.08, "RPBE": 0.19}, "reaction_energy_eV": {"HSE06": 1.06, "HISS": 1.03, "LC-ωPBE": 0.99, "r²SCAN": 1.15, "r²SCAN+rVV10": 1.14, "RPBE": 1.14}, "eV over the neutral dangling bond alone and H₂ in the gas": {"start": {"HSE06": 0.17, "HISS": 0.12, "LC-ωPBE": 0.12, "r²SCAN": 0.11, "r²SCAN+rVV10": 0.02, "RPBE": 0.43}, "top": {"HSE06": 1.39, "HISS": 1.32, "LC-ωPBE": 1.32, "r²SCAN": 1.34, "r²SCAN+rVV10": 1.24, "RPBE": 1.75}, "end": {"HSE06": 1.23, "HISS": 1.15, "LC-ωPBE": 1.12, "r²SCAN": 1.26, "r²SCAN+rVV10": 1.16, "RPBE": 1.57}}, "eV over the neutral passivated site alone and a free H atom": {"start": {"HSE06": -1.04, "HISS": -1.02, "LC-ωPBE": -0.97, "r²SCAN": -1.23, "r²SCAN+rVV10": -1.3, "RPBE": -1.03}, "top": {"HSE06": 0.18, "HISS": 0.18, "LC-ωPBE": 0.22, "r²SCAN": 0.0, "r²SCAN+rVV10": -0.07, "RPBE": 0.29}, "end": {"HSE06": 0.02, "HISS": 0.02, "LC-ωPBE": 0.03, "r²SCAN": -0.08, "r²SCAN+rVV10": -0.16, "RPBE": 0.11}}, "reaction_energy_between_the_separated_parts_eV": {"HSE06": 1.21, "HISS": 1.14, "LC-ωPBE": 1.09, "r²SCAN": 1.34, "r²SCAN+rVV10": 1.32, "RPBE": 1.46}, "agreement_of_the_functionals": {"spread_of_the_barrier": "0.14 eV, or 11% of HSE06's barrier", "all_give_the_reaction_energy_one_sign": true}, "paths": {"HSE06": {"distance_along_it_angstrom": [0.0, 1.45, 3.0, 3.74, 4.78, 6.43, 8.27], "uncorrected_energy_eV": [0.0, 0.1, 0.11, 0.15, 1.22, 1.1, 1.06], "lengths_angstrom": {"Si102–H209": [2.95, 2.57, 2.83, 2.48, 1.5, 1.47, 1.47], "H209–H210": [0.74, 0.75, 0.74, 0.75, 1.56, 3.22, 5.05]}}, "r²SCAN": {"distance_along_it_angstrom": [0.0, 1.93, 3.37, 4.71, 5.88, 7.14, 8.35], "uncorrected_energy_eV": [0.0, 0.14, 0.12, 1.23, 1.18, 1.16, 1.15], "lengths_angstrom": {"Si102–H209": [2.96, 2.54, 2.71, 1.49, 1.47, 1.47, 1.47], "H209–H210": [0.74, 0.74, 0.74, 1.77, 2.95, 4.18, 5.39]}}}, "hydrogen's_vibrations_in_r²SCAN": {"moving_atoms_with_all_others_held": ["H209", "H210"], "harmonic_modes_per_cm": {"start": [240, 323, 366, 386, 452, 4403], "top": ["328i", 248, 512, 624, 652, 2044], "end": [80, 124, 226, 602, 654, 2258], "H₂ in the gas": [4437]}, "zero_point_energy_to_add_eV": {"barrier": {"H": -0.129, "D": -0.092}, "top_over_H₂_in_the_gas": {"H": -0.02, "D": -0.02}, "reverse_barrier": {"H": 0.009, "D": 0.006}, "reaction_energy": {"H": -0.138, "D": -0.098}}}, "rates": {"about": "Estimates as (kT/h) exp(−barrier/kT), with any zero-point term above, and with no entropy or tunnelling. They are for atoms that already lie as at that end, so the supply of a reactant isn't in them. A barrier under 0.15 eV has none, nor has a path with no top between its ends, or an end that is held or that lies over a dip. The isotope ratio is from the harmonic partition functions of the modes above. An error of 0.1 eV is a factor of 18 at 125 °C, and of 6 at 400 °C.", "forward at 125 °C": {"log10_per_second": {"HSE06": -0.9, "HISS": -0.6, "LC-ωPBE": -0.5, "r²SCAN": -1.0, "r²SCAN+rVV10": -0.9, "RPBE": -2.3}, "spread_in_decades": 1.8, "rate_over_that_with_D_for_every_moving_H": 4.3}, "forward at 400 °C": {"log10_per_second": {"HSE06": 5.0, "HISS": 5.1, "LC-ωPBE": 5.2, "r²SCAN": 4.9, "r²SCAN+rVV10": 5.0, "RPBE": 4.2}, "spread_in_decades": 1.0, "rate_over_that_with_D_for_every_moving_H": 2.7}, "reverse at 125 °C": {"log10_per_second": {"HSE06": 10.9, "HISS": 10.7, "LC-ωPBE": 10.3, "RPBE": 10.4}, "spread_in_decades": 0.6, "rate_over_that_with_D_for_every_moving_H": 1.5}, "reverse at 400 °C": {"log10_per_second": {"HSE06": 12.0, "HISS": 11.8, "LC-ωPBE": 11.6, "RPBE": 11.7}, "spread_in_decades": 0.4, "rate_over_that_with_D_for_every_moving_H": 1.5}}, "electrons_in_HSE06": {"gap of Si₀.₅Ge₀.₅, eV": 0.74, "start": {"iao_charges": {"H209": 0.0, "H210": 0.01, "Si102": -0.09}, "hirshfeld_spins": {"Si102": 0.56}, "localised orbitals over the valence edge of Si₀.₅Ge₀.₅": [{"eV": -0.66, "spin": "up", "filling": 1.0, "largest_shares": {"Si102": 0.25, "Si81": 0.04, "Si94": 0.04, "Ge86": 0.04}}, {"eV": 0.95, "spin": "down", "filling": 0.0, "largest_shares": {"Si102": 0.37}}]}, "top": {"iao_charges": {"H209": -0.07, "H210": 0.0, "Si102": 0.02}, "hirshfeld_spins": {"H210": 0.67}}, "end": {"iao_charges": {"H209": -0.06, "H210": 0.01, "Si102": 0.01}, "hirshfeld_spins": {"H210": 0.86}}}, "ends_in_HSE06": {"start": [{"atom": "H209", "bonds_angstrom": {"H210": 0.744}}, {"atom": "H210", "bonds_angstrom": {"H209": 0.744}}, {"atom": "Si102", "bonds_angstrom": {"Si94": 2.307, "Si97": 2.33, "Ge91": 2.353}, "bond_angles_degrees": [107.2, 109.9, 113.6]}], "end": [{"atom": "H209", "bonds_angstrom": {"Si102": 1.473}}, {"atom": "H210", "bonds_angstrom": {}}, {"atom": "Si102", "bonds_angstrom": {"H209": 1.473, "Si97": 2.324, "Si94": 2.33, "Ge91": 2.363}, "bond_angles_degrees": [101.7, 108.2, 109.9, 111.6, 111.7, 113.3]}]}, "near_atoms_in_HSE06_angstrom": {"start": {"H210": [2.38, 0.5, -0.87], "H209": [1.67, 0.56, -0.66], "O177": [1.69, -1.44, 1.16], "O152": [-2.25, 0.44, -0.83], "O191": [-0.24, 2.39, -0.79], "Si125": [-1.82, 2.0, -0.59], "Si102": [0.14, -0.33, -3.03], "Si138": [1.05, -2.75, 0.49], "O197": [1.33, -2.65, -1.09], "O166": [2.62, 0.92, 1.85], "Si124": [2.85, -0.69, 1.97], "Si97": [1.76, -1.91, -2.46], "Si131": [0.77, 3.67, -0.8], "O193": [-2.85, 0.57, 2.94], "O190": [2.14, 3.27, -1.55], "O108": [3.25, -1.27, -2.52], "O114": [2.71, -1.25, 3.47], "Ge91": [1.25, 1.42, -4.14], "O157": [4.3, -1.02, 1.31], "Si94": [-1.52, -1.32, -4.28], "Si99": [2.86, 2.61, -2.85], "O208": [4.1, 1.67, -2.33], "O107": [2.03, -3.08, -3.55], "H115": [3.14, -0.79, 4.2], "O147": [2.44, 2.72, 3.8], "O182": [-2.61, -1.43, 4.72], "Si98": [5.26, 0.63, -2.88], "O194": [-1.12, 1.84, 5.82]}, "top, those over 0.1 Å from the start": {"H210": [0.0, 0.0, 0.0], "H209": [-0.16, -0.01, -1.55], "O177": [1.76, -1.43, 1.05], "O152": [-2.35, 0.52, -0.84], "Si102": [0.21, -0.38, -2.96], "O166": [2.64, 0.96, 1.76], "O114": [2.63, -1.18, 3.42], "H115": [3.05, -0.74, 4.16]}, "end, those over 0.1 Å from the start": {"H210": [0.04, 0.28, 3.4], "H209": [-0.22, 0.03, -1.64], "O177": [1.71, -1.37, 0.98], "O197": [1.35, -2.74, -1.15], "O166": [2.64, 0.99, 1.72], "Si124": [2.84, -0.63, 1.87], "O114": [2.6, -1.17, 3.37], "H115": [3.03, -0.75, 4.11]}}, "run_times": ["r²SCAN relaxation in our DFT code (208 atoms): 57 s on 16 vCPUs (AMD EPYC).", "r²SCAN single point with a search for lower states in our DFT code, 5 runs (207 to 209 atoms): 113 to 223 s each on 16 vCPUs (AMD EPYC, Intel Xeon).", "sketches of the reaction's routes from a model of springs: 3 s on 2 vCPUs (AMD EPYC).", "searches for saddles and their ends with a learned potential, and not DFT (209 atoms): 61 s on one shared H100.", "r²SCAN single point in our DFT code, 3 runs (209 atoms): 58 to 145 s each on 16 vCPUs (AMD EPYC, Intel Xeon).", "r²SCAN relaxation of a reaction's end in our DFT code, 7 runs (207 to 209 atoms): 119 to 235 s each on 16 vCPUs (AMD EPYC, Intel Xeon).", "r²SCAN elastic band in our DFT code (209 atoms): 1,008 s on 32 vCPUs (AMD EPYC).", "HSE06 relaxation in our DFT code (208 atoms): 292 s on 16 vCPUs (AMD EPYC).", "HSE06 single point with a search for lower states in our DFT code, 5 runs (207 to 209 atoms): 31 to 37 s each on one H200.", "HSE06 relaxation of a reaction's end in our DFT code, 3 runs (207 to 209 atoms): 20 to 24 s each on one H200.", "HSE06 elastic band in our DFT code (209 atoms): 190 s on one H200.", "HISS single point with a search for lower states in our DFT code, 4 runs (207 to 209 atoms): 45 to 50 s each on one H200.", "HISS single point with a search for lower states in our DFT code (208 atoms): 64 s on one H100.", "RPBE single point with a search for lower states in our DFT code, 5 runs (207 to 209 atoms): 84 to 216 s each on 16 vCPUs (AMD EPYC, Intel Xeon).", "r²SCAN+rVV10 single point with a search for lower states in our DFT code, 5 runs (207 to 209 atoms): 103 to 320 s each on 16 vCPUs (AMD EPYC, Intel Xeon).", "LC-ωPBE single point with a search for lower states in our DFT code, 5 runs (207 to 209 atoms): 62 to 73 s each on one H200.", "r²SCAN displacements of hydrogen in our DFT code, 3 runs (209 atoms): 501 to 534 s each on 16 vCPUs (AMD EPYC)."]}